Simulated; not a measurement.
{"formula": "YRh2Au", "space_group": "P4/mmm", "property": "Mössbauer parameters", "of": {"nucleus": "197Au"}, "method": {"name": "r²SCAN", "program": "dft", "known_error": "Those of linear gold(I) were 11 to 38% too small, and those of square-planar gold(III) up to 1.9 mm/s off, most of all where the measured one is near zero. These runs use the DFT code's usual PAW data, as the ground state did."}, "notes": ["The hyperfine field rests on the calculated magnetic order, leaves out its orbital and dipolar parts, which can be as large, and isn't given as a value. It has hardly been tested at this nucleus, and may be several times off.", "Spin–orbit coupling is left out, which can move the gradients at and beside Au. In our tests it moved some heavy elements' by next to nothing, and Bi's in Bi₂Se₃ by over half.", "The gradients are those of the magnetic state, whose order, uneven filling of the orbitals or slight distortion can give a site a gradient or an asymmetry that the structure's symmetry forbids.", "The line was fitted to shifts from −1.47 to +2.45 mm/s, so one outside that range may be further off.", "The remaining notes are on the crystal's structure and ground state.", "The magnetic orders were compared without spin–orbit coupling, which is strong on Rh, and can change which is lowest."], "caution": "The crystal's structure or ground state is in some doubt; see the notes after the results.", "structure": {"cell": {"a": 4.17, "c": 3.938}, "sites": [["Y", "1a", 0, 0, 0], ["Rh", "2e", 0, 0.5, 0.5], ["Au", "1c", 0.5, 0.5, 0]], "relaxed_in": "r²SCAN", "starting_structure": "a calculated one from the Alexandria database"}, "values": {"sites": {"Au": {"isomer_shift_mm_per_s": null, "quadrupole_splitting_mm_per_s": -1.56, "Vzz_1e21_V_per_m2": -14.7, "asymmetry": 0, "Vzz_axis": "along c", "contact_hyperfine_field_T": null}}}, "ground_state": {"method": "r²SCAN", "program": "dft", "energy_above_hull_meV_per_atom": 52, "magnetic_order": "ferromagnetic"}, "notes_on_the_results": {"notes": ["The parameters are for atoms at rest. Velocities are for the γ ray of 77.3 keV. The splitting has the sign of eQVzz, for the ground level's tabulated quadrupole moment Q of +547 mb (Stone, IAEA, INDC(NDS)-0833, 2021).", "At Au the isomer shift comes out as +3.77 mm/s.", "At Au the calculation gives a contact hyperfine field of −40.0 T, counted as positive along the crystal's net spin moment.", "By Löwdin's projections in the DFT code, Au's d orbitals hold 9.56 electrons, and dxy + dx²−y² − (dxz + dyz)/2 − dz² is −0.01, with z along the axis of Vzz. These counts move charge from anions to cations, so they compare only between sites with like neighbours, and to about 0.03 electron. A positive imbalance makes Vzz more positive, but uneven p orbitals, which aren't counted, often outweigh it.", "The isomer shift is against a source in Pt, from the density at the nucleus by a straight line that is fitted to the measured shifts of 12 sites. It misses those by nearly a fifth of their range, so the shift isn't given as a value.", "The remaining notes are on the crystal's structure and ground state.", "DFT often gives a metal weak moments that the real one lacks, so this one's may not be real."]}, "run_times": {"this_property": ["r²SCAN single point with electric field gradients (4 atoms, 14,440 k-points, spin-polarised): 38 s on 16 vCPUs (Intel Xeon).", "r²SCAN single point with electric field gradients on a coarser k-mesh as a check (4 atoms, 5,488 k-points, spin-polarised): 95 s on 4 vCPUs (Intel Xeon).", "r²SCAN single point (4 atoms, 2,904 k-points, spin-polarised): 69 s on 4 vCPUs (Intel Xeon).", "Together these used 21 vCPU-minutes."]}}